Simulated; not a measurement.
{"formula": "C8H6N2O", "space_group": "P2_1/c", "property": "relaxed structure and formation energy", "method": {"name": "r²SCAN+rVV10", "program": "dft", "known_error": "On molecular and organic crystals with hydrogen in our tests, none with a Hubbard U, it put 14 formation energies 0.1 eV per atom below their measured enthalpies, and made volumes 5% too small, on average. Its competing phases and elements may have used any of our builds. Put on one zero, their energies agreed within 0.13 meV per atom in nine of ten, but about one magnetic run in fifty ended in another state."}, "notes": ["A learned potential took the relaxation's first steps, and DFT finished it. No distortion of lower symmetry was looked for, except any that an order of spins or orbitals brings, so the crystal may be unstable against one.", "The hull is built from a list of measured and predicted phases of these elements, in the same method. Most of those were relaxed by a learned potential and then loosely by DFT, which in a few left the potential's cell as it was.", "The formation energy leaves out zero-point energy, which matters with so much hydrogen.", "The cohesive energy is relative to free atoms, and not to free molecules.", "An organic compound can lie far above the hull and still keep, since its bonds change only over high barriers.", "The groups are judged by their atoms' distances, and leave out bonds to metals.", "A label such as C1 counts that element's sites, in the structure's order.", "The formation energy is relative to graphite, H₂ molecules, O₂ molecules and N₂ molecules.", "Our list of phases has no other structure of this formula, so none was compared.", "In a crystal of molecules, the gap in r²SCAN+rVV10 was typically 35 to 45% narrower than by G₀W₀ in our tests."], "values": {"formation_energy_eV_per_atom": 0.044, "energy_above_hull_meV_per_atom": 366, "cohesive_energy_eV_per_atom": 5.14, "band_gap_eV": 2.64, "gap_is_direct": true, "least_direct_gap_eV": 2.64, "density_g_per_cm3": 1.44, "volume_Å3_per_atom": 9.92, "magnetic_order": "none", "covalent_groups_of_non_metals_per_formula_unit": {"C8H6N2O": 1}, "dimensions_of_bonding": 0, "is_polar": false, "nearest_neighbours_Å": {"H–O": 0.99, "C–H": 1.08, "C–N": 1.15, "C–C": 1.39}, "neighbours": {"C1, C3, C4, C5 and C7": "1 H at 1.08 to 1.09 Å and 2 C at 1.39 to 1.40 Å (C–C–C 120°)", "C2": "3 C (2 at 1.40 and 1 at 1.46 Å)", "C6": "1 N at 1.29 Å and 2 C at 1.43 and 1.46 Å", "C8": "1 N at 1.15 Å and 1 C at 1.43 Å (N–C–C 178°)", "H1, H2, H3, H4 and H5": "1 C at 1.08 to 1.09 Å", "H6": "1 O at 0.99 Å, facing 1 N at 1.80 Å (O–H···N 167°)", "O": "1 H at 0.99 Å and 1 N at 1.36 Å", "N1": "1 C at 1.29 Å and 1 O at 1.36 Å (C–N–O 113°)", "N2": "1 C at 1.15 Å"}, "lowest_mixture_of_other_formulas": [{"formula": "C", "share_of_atoms": 0.441}, {"formula": "NH4CH2O2N", "space_group": "Ibam", "share_of_atoms": 0.324, "formation_energy_eV_per_atom": -0.731, "structure_is_from": "the Materials Project"}, {"formula": "NH3", "space_group": "P2_13", "share_of_atoms": 0.235, "formation_energy_eV_per_atom": -0.365, "structure_is_from": "the Materials Project"}], "energy_above_that_mixture_meV_per_atom": 366}, "structure": {"cell": {"a": 8.505, "b": 10.9, "c": 8.011, "beta": 114.7}, "sites": [["C", "4e", 0.0093, 0.0231, 0.2596], ["C", "4e", 0.0513, 0.6115, 0.3798], ["C", "4e", 0.0562, 0.2088, 0.122], ["C", "4e", 0.1755, 0.0323, 0.3972], ["C", "4e", 0.222, 0.2182, 0.2617], ["C", "4e", 0.2257, 0.8987, 0.0272], ["C", "4e", 0.2823, 0.1299, 0.3991], ["C", "4e", 0.297, 0.7031, 0.6483], ["H", "4e", 0.0114, 0.2233, 0.5128], ["H", "4e", 0.0745, 0.0522, 0.7426], ["H", "4e", 0.2219, 0.5366, 1.0044], ["H", "4e", 0.3044, 0.2058, 0.7625], ["H", "4e", 0.4117, 0.1364, 0.5075], ["H", "4e", 0.4713, 0.5703, 0.3091], ["O", "4e", 0.4771, 0.5112, 0.6867], ["N", "4e", 0.3176, 0.5033, 0.5461], ["N", "4e", 0.359, 0.715, 0.245]], "relaxed_in": "r²SCAN+rVV10", "before_relaxation": {"source": "a measured one from the Crystallography Open Database", "space_group": "P2_1/c", "cell": {"a": 8.722, "b": 11.037, "c": 8.301, "beta": 115.95}, "sites": [["C", "4e", 0.0095, 0.0265, 0.2562], ["C", "4e", 0.0508, 0.6132, 0.3797], ["C", "4e", 0.0546, 0.2084, 0.123], ["C", "4e", 0.1731, 0.0358, 0.3917], ["C", "4e", 0.2182, 0.2172, 0.2606], ["C", "4e", 0.2247, 0.897, 0.0256], ["C", "4e", 0.2776, 0.1315, 0.3947], ["C", "4e", 0.2967, 0.7051, 0.6457], ["H", "4e", 0.0145, 0.2325, 0.5305], ["H", "4e", 0.0618, 0.0387, 0.7444], ["H", "4e", 0.2144, 0.5237, 0.9835], ["H", "4e", 0.2897, 0.2173, 0.7624], ["H", "4e", 0.3897, 0.1379, 0.4889], ["H", "4e", 0.48, 0.5628, 0.3133], ["O", "4e", 0.4743, 0.5161, 0.6845], ["N", "4e", 0.3133, 0.5065, 0.5434], ["N", "4e", 0.3546, 0.7136, 0.2378]]}}, "measured": ["Measured at 173 K: a = 8.722 Å, b = 11.037 Å, c = 8.301 Å and β = 115.95° (Razzino et al., Zeitschrift für Kristallographie - New Crystal Structures 216, 549, 2001; COD 8101082). The relaxed volume is 6.1% smaller. In the measured cell, the relaxed fractional coordinates put every atom but H within 0.06 Å of its measured place, and every H within 0.22 Å. A measured place of H is often rough, above all where it was found with X-rays, which hardly see H and put it too near the atom that it is bonded to."], "notes_on_the_results": {"notes": ["Its volume ends 6% smaller than in the measured structure from which it began. The calculation leaves out thermal and zero-point expansion.", "The strongest bonds, judged by their lengths, form separate C₈H₆ON₂ groups, and the shortest contact between those is H–N at 1.80 Å. Between atoms other than H it is O–N at 2.77 Å.", "No moments survive from a start with parallel spins.", "The band gap is direct, at a point near k = (0.1, 0, −0.09). The valence bands are as high at a point near k = (0.06, 0.28, −0.2), to within 0.01 eV. Here k is in the reciprocal axes of the conventional cell."]}, "run_times": {"relaxation_and_ground_state": ["The learned potential PET-MAD, first guess at the structure, which DFT may not use (68 atoms): 27 s on 4 vCPUs (AMD EPYC).", "r²SCAN+rVV10 single point (68 atoms, 16 k-points, spin-polarised): 33 s on 16 vCPUs (Intel Xeon).", "r²SCAN+rVV10 relaxation, 3 runs (68 atoms): from 13 s (20 k-points, 2 steps) to 55 s (16 k-points, 13 steps) on 16 vCPUs (Intel Xeon), summing to 1.7 min.", "r²SCAN+rVV10 single point with band energies, 4 runs (68 atoms, 20 k-points): from 22 s (bands at 20 k-points) to 37 s (bands at 69 k-points) on 16 vCPUs (Intel Xeon), summing to 1.8 min.", "Together these used 66 vCPU-minutes."]}}